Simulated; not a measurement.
{"film": "RuAl", "face": "RuAl(110)", "precursor": "RuH2(PF3)4", "co_reactants": ["Al(CH3)2Cl", "H2"], "about": "A calculated cycle of thermal atomic layer deposition (ALD), in growth on one face of the film itself, so it says nothing of nucleation on another material. Its values are calculated, and use a measurement only where they say so. The precursor and the process may never have been tried, and volatility wasn't calculated. * marks an adsorbed species, (g) a gas and (s) a solid. Formulas show which atoms are joined, and no multiple bonds.", "caveat": "In rev-vdW-DF2's tests of this slab with Cl, CO and an adatom, a finer k-mesh than the energies' moved an energy of adsorption by up to 0.007 eV (0.4%), a wider cell (where the site was the same) by 0.01 eV (0.6%), and more held layers by 0.05 eV (2.7%), where the percentages are of those energies' mean size. The clean slab has no moment in rev-vdW-DF2, but r²SCAN+rVV10 has a magnetic state that is 1 meV an atom lower, which isn't used.", "series": ["Thermal ALD on RuAl(110) with Al(CH3)2Cl and then H2, in which the metal's precursor changes", "Thermal ALD on RuAl(110) from RuH2(PF3)4, in which the co-reactant changes", "Thermal ALD from RuH2(PF3)4 and Al(CH3)2Cl and then H2, in which the film or its face changes"], "conditions": "RuH2(PF3)4 at 10 Pa for 2 s, then Al(CH3)2Cl at 100 Pa for 10 s, then H2 at 100 Pa for 10 s, each followed by 5 s in vacuum. Single Al(CH3)2Cl units are in equilibrium with larger molecules, which are taken to land as such units with no barrier.", "method": {"slab": "The slab was cut from the crystal at rev-vdW-DF2's lattice (a = 2.993 Å), and is 6.3 Å thick, with its lowest 50% of atoms held and Al and Ru outermost. In rev-vdW-DF2 its surface energy is 42% above that of the lowest face that was tried, (100), at chemical potentials midway between those of the film's equilibria with its two neighbouring solids.", "dft": "Plane-wave PAW DFT in our DFT code. Each adsorbed fragment and each step was calculated alone on a slab about 11 to 14 Å wide. Learned potentials proposed poses and paths, and rev-vdW-DF2 gave the structures and the adsorbates' harmonic vibrations. r²SCAN+rVV10, optB88-vdW and RPBE are single points on those. optB88-vdW is close kin to rev-vdW-DF2, so their agreement shows little. RPBE has no dispersion, and can leave a molecule unbound on those structures, which acts as a false barrier to its landing, so its kinetics means little for bulky precursors. r²SCAN+rVV10 would make this slab a magnet, so for states with a moment it ran without spin, and rev-vdW-DF2's change with spin was added. ", "network": "The steps were listed by rule: the loss of each ligand, the scissions of small fragments, chosen transfers of H and of ligands, and the ways to volatile products. A step outside that list may be faster. A metal complex or silane that any of our cycles doses is taken only in the pose in which it lands, even where a step makes it on the face. Some have a form that is lower by 0.2 to about 2 eV, so such a step can be far too slow. No step here joins C* to C2*, which can matter. The co-reactant by itself runs on all this cycle's steps, which depend on the precursor's ligands, so its own deposit, and whether growth counts as self-limited, can differ greatly between cycles on one face.", "rates": "Harmonic transition-state theory, on the adsorbates' own modes less a saddle's lowest, with those under 50 cm⁻¹ raised to that, and ideal gases with their full entropy. There's no tunnelling, and equivalent paths count once. Diffusion and a molecule's landing in its adsorbed state are assumed to have no barrier. An atom joins or leaves a solid, with no barrier, as a bare adatom. On a flat face a lone one usually lies well above the solid, so the last ligand may leave more easily at a real step or island. A metal atom can also do so with one of the face's O, as at a kink, and in a further run with one halogen. Either can give etching, which may or may not be real. Where DFT's layers of a compound film's own elements, or of Al or Zn, gather into islands, atoms also pass straight between those and the solids, which can speed etching as well as growth, though a step's values are a lone adatom's. Other atoms first have to leave theirs.", "simulation": "Our own mean-field rate equations, with 15 sites a nm² and nothing fitted to measurements, ran from the clean face for up to 100 cycles. Residues can go on building up for thousands, so even a growth that isn't marked as still changing may later fall, or stop. By-products never return, one with a metal, Si or B but no C or H leaves no faster than its vapour pressure in that functional allows (where it isn't also a reactant, and the calculated solids and 100 Pa of O2 can make it up; RPBE's is often many powers of ten above the others', and can give false etching), and the face keeps its structure. In a cycle, residues stay on top and block the face, and a solid that their chemical potentials favour is only noted. The precursor was also run by itself, on the steps that all its cycles on this face share, and once more with its metal's carbides, nitrides, oxides and phosphides free to grow and one atomic layer of the film within reach. Any carbon of its own can also become graphite, with no barrier, in a third such run, and in no other. In those three its own O, and its N except on a nitride, are crowded as its other fragments are. No other solid has a surface of its own, so the model can miss the growth of an oxide that ends a real window. The cycles ended sooner only where they repeated exactly, or were very slow to integrate. Any others are marked as still changing if their deposit varied by over 5% plus 0.005 atoms a nm² in the last 30, unless they swing. A swing's mean can depend on the time steps. The metal and each calculated compound of the film's two elements can grow, with no barrier to nucleation or to mixing, though a bare metal atom reaches a compound only through its pure solid, and one atomic layer of the earlier film can react in each cycle, or in the whole of a reactant's run by itself. Many windows rest on that depth. Bare foreign adatoms that are under 1e-20 a site name no solid, unless the face also holds islands of them, or bare carbon chains. A gas whose solids weren't calculated is assumed to have another halide's vapour pressure: RuCl3 takes RuI3's. In rev-vdW-DF2 at 300 °C, 37 pairs of one metal's like chlorides, bromides and iodides, of which at least one was under 100 Pa, differed by a mean 0.8 powers of ten (6% of the free energy of vaporisation), and Mo's and Rh's fluorides by up to 4.", "crowding": "A fragment's binding weakens as in DFT's layers of it, or of one with the same two or more atoms other than H, and steeply beyond the densest, which a small cell can make too sharp for a large ligand. Any other, and NH3, is raised by the layer's spreading pressure times its van der Waals footprint, and if it's volatile by at most its binding. Any attraction in DFT's layers is left out, unless single atoms gather into islands. A gas with a calculated vapour pressure counts as volatile above 1e-4 Pa, a sharp switch that can itself start or stop the growth. Only this cycle's own layers lend their curves, so another cycle on this face may crowd the same fragment differently. A molecule that may lie on top of the layer takes almost no room, so one that evaporates slowly can pile up past a layer. A metal complex's saddle is raised as its reactants are, and any other by the mean of its two sides. There are no hydrogen bonds between unlike species, so NH3 and H2O are hindered too much. In 5678 of our rev-vdW-DF2 calculations of a fragment or a saddle in a layer of another, made after this rule was chosen, the mean rise was 0.52 eV, and 0.80 eV by this rule, whose mean error was 0.50 eV (77% of the rises' mean size). 40% of those layers were of O, CO, Cl or F, and 75% on pure metals. A full layer can jam, since a step's products need their whole size in it, which can give a false lack of growth. Growth can be very sensitive to those sizes: making one residue 7% smaller cut one cycle's a hundredfold, and giving fragments that differ only in H their own sizes, in place of one, moved some onsets by over 200 K, in several functionals alike. The model also assumes that H crowds only H, that bare metal atoms crowd only each other, that a co-reactant's own O, N, halogen, Si, B, Al or Zn species crowd only each other (but for O beside a halide or oxide precursor), and that all the rest crowd each other. In DFT's layers those groups do crowd each other. The assumption stands in for a real layer's defects and for reactions on top of it, so the groups' amounts can add up to more than a real face holds. One further run has a single group."}, "checks_against_measurements": ["This model missed our pass mark against published processes (70% of each outcome right, and temperatures within 50 K, better than guessing their median and 75% in order). So did an earlier version, whose cases guided its changes. It ran at its own doses, on flat faces, and is fitted to no case, but wasn't built blind to any. Growth counted, self-limited or not, at any temperature that the paper tried, unless one foreign solid stayed favoured. The figures are rev-vdW-DF2's. Its new cases are too few for a pass. Of 6 processes that grew the metal, it grew it in 3, but all of those are just old cases with one more dose. In 6 that grew an oxide or a nitride, it grew no metal, but nothing else either. For 7 precursors, its temperatures of decomposition were a mean 219 K from the published ones (42% of the absolute temperature; +162 K with its sign), or 120 K (23%; +40 K) if their carbon can become graphite, against 85 K for guessing their median. Many of the published ones are only upper bounds, and one is disputed. On the old cases, which are no test of the changes, it grew the metal in 19 of the 24 that did (RPBE in 4, and rev-vdW-DF2 in 2 if every adsorbate crowds every other), and wrongly in 3 of the 11 that didn't. It was off by 78 K (16%; +58 K) in 18 lowest reported temperatures of growth, against 47 K for guessing, and by 267 K (50%; +255 K) in 8 of decomposition, or 126 K (24%; +37 K) with graphite, against 86 K. Temperatures outside 50 to 650 °C count as those ends, and without graphite 9 of the 15 precursors didn't decompose below 650 °C. Most of the processes that grew the metal burn the ligands of Ru, Rh or Ir, and none confirms the model's growth from a chloride, or of a silicide or an aluminide.", "The model also missed our pass mark on published processes for Co, Cu, Ni, Pt, W and four nitrides, with no silicide or aluminide among them. They were listed beforehand, but the model was then changed after runs on closely related cycles, and a few weren't calculated. In rev-vdW-DF2 it grew the metal in 13 of 15 that did (7 if every adsorbate crowds every other, and 4 in RPBE), though two of those were only a Cu precursor's own decomposition. The count stayed at 13 until more of nitrogen's steps were added, which made it 14, but that came after these results had been seen, so the gain is no test. It grew the metal in just 2 of 12 more that had been set aside as poorer tests. It grew a conducting nitride in 2 of 10 that did, and only from 450 °C. Of 28 that gave an oxide, another nitride or nothing, it wrongly grew the conductor in 11 (4 with that crowding), and nothing in 14. With O₂ or O₃ as the only co-reactant, all 12 processes of Co, Cu, Ni and W really gave oxides, but it gave the metal in 7. It was off by a mean 122 K (23% of the absolute temperature; +89 K with its sign) in 11 lowest reported temperatures of growth, most of all on the nitrides, against 79 K for guessing their median. In 11 temperatures of decomposition, many only bounds and none on Cu or Ni, it was off by 264 K (51%; +264 K), or 135 K (26%; +84 K) with graphite, against 66 K. Those figures count as 650 °C the 2 that didn't grow below that, and the 7 that didn't decompose (1 with graphite).", "Against the tabulated enthalpies of 26 whole reactions of 12 precursors (halides, carbonyls and RuO₄), for each molecule of precursor, the mean absolute error was 1.57 eV (47% of the mean size) in rev-vdW-DF2, 1.59 (47%) in r²SCAN+rVV10, 1.94 (57%) in optB88-vdW and 1.76 (52%) in RPBE. Every one was too far uphill in every method, so the methods' spread doesn't show this error. VASP repeated three of them in all but RPBE, and was a further 0.05 to 0.36 eV uphill (2% to 13% of the error). In rev-vdW-DF2, 93 differences between them of over 0.3 eV (5.1 on average) were 15% off, and 95% had the right sign. So rev-vdW-DF2 missed our pass mark (0.5 eV and 15%). For 3 that burn two precursors' ligands, the mean absolute error was 5.53 eV (8.9% of the mean size) in rev-vdW-DF2, 4.46 (7.1%) in r²SCAN+rVV10, 5.67 (9.1%) in optB88-vdW and 4.88 (7.8%) in RPBE. So rev-vdW-DF2 missed our pass mark (the same).", "Against 15 barriers of small molecules on Ru, Rh, Ir and NiAl, derived from measurements (three are those of functionals that match molecular beams, one of them RPBE), the mean absolute error was 0.41 eV (46% of the mean size) in rev-vdW-DF2, 0.50 (55%) in r²SCAN+rVV10, 0.35 (39%) in optB88-vdW and 0.16 (18%) in RPBE. On average rev-vdW-DF2 put the 7 from the gas 0.56 eV (77%) too low, the 5 splittings on the surface 0.29 eV (31%) too low and the 3 recombinations 0.28 eV (22%) too high. In rev-vdW-DF2, 29 differences between them of over 0.2 eV (0.87 on average) were 58% off, and 86% had the right sign. So rev-vdW-DF2 missed our pass mark (0.2 eV and 25%, with differences under 50% off and 85% right in sign). RPBE met it. Trends between faces are barely tested. No measured case had a halogen, a precursor or a large ligand, or was on Mo or a silicide.", "Against 9 binding energies of H, O and small molecules on Ru, Rh and Ir, derived from measurements, the mean absolute error was 0.33 eV (29% of the mean size) in rev-vdW-DF2, 0.49 (43%) in r²SCAN+rVV10, 0.33 (29%) in optB88-vdW and 0.29 (25%) in RPBE. In rev-vdW-DF2, all of them were too strong. RPBE's error is mostly that of NH₃ and two alkanes, which it binds too weakly or not at all. In rev-vdW-DF2, 7 differences between them of over 0.2 eV (0.61 on average) were 25% off, and 100% had the right sign. So rev-vdW-DF2 missed our pass mark (0.2 eV and 25%, with differences under 50% off and 85% right in sign). Trends between faces are barely tested. No measured case had a halogen, a precursor or a large ligand, or was on Mo or a compound."], "this_network": {"fragments": 81, "steps": {"with a saddle": 105, "with no saddle on their lowest proposed path": 5, "with an estimated top": 5, "dropped, since a fragment of theirs falls apart by itself": 2, "left out for want of a value": 1}, "layers": 15, "left_out": ["RuH2(PF3)4* + H* → RuH(PF3)4* + H2*"]}, "how_steps_are_given": "Each functional's list is the reaction energy and the barrier (electronic, in eV), and log10 of the rate constant per second at 200, 300 and 400 °C. All are for the bare face, and count from reactants that lie apart, so crowding changes them. A rate is the constant times each reactant's coverage, and a landing's is for one site at its dose's pressure. The bonds and the prefactor are rev-vdW-DF2's, and the prefactor goes with the electronic barrier at 300 °C. The lists of fastest steps rank only scissions, chosen transfers and desorption, and not additions or most other reverse steps, which may be faster.", "cycle": {"simulation": "rev-vdW-DF2's at 400 °C", "outcome": "no growth of RuAl, with solid AlP favoured; the precursor by itself deposits more if its residues can form Ru2P", "route": "A closed route for one unit of film, which doesn't run at any useful rate. It's pieced together from the commonest steps in any of that simulation's cycles, with a preference for taking up a co-reactant and for ordinary by-products. On balance this route takes up no H2.", "net": {"reaction": "RuH2(PF3)4(g) + 3/2 Al(CH3)2Cl(g) → RuAl(s) + 1/2 AlCl3(g) + 4 PF3(g) + 3/2 C2H4(g) + 5/2 H2(g)", "electronic energy, and free energy at 200, 300 and 400 °C with each gas at 1 bar, in eV": {"rev-vdW-DF2": [2.68, -1.61, -2.39, -3.16], "r²SCAN+rVV10": [3.82, -0.47, -1.25, -2.02], "optB88-vdW": [2.74, -1.55, -2.32, -3.09], "RPBE": [2.22, -2.07, -2.85, -3.62]}, "agreement": "The functionals agree on the sign at 300 °C, where they differ by up to 1.60 eV, or 73% of its mean size.", "by_other_methods": {"about": "Enthalpy at 298 K, partly from measurement. The gases and the solid's free atoms are in each method, in Gaussians, with rev-vdW-DF2's vibrations. The atoms condense by their elements' measured enthalpies of sublimation (CRC Handbook, 2000), and a compound forms from its elements in rev-vdW-DF2. It has no spin–orbit coupling, whose lowering of a heavy atom would put deposition further downhill. No rate or simulation uses it. Against the tabulated enthalpies of 12 reductions of gaseous halides and oxides by H₂, the mean absolute error was 0.46 eV (20% of the mean size) in ωB97M-V, 0.55 (23%) in ωB97M(2) and 0.35 (15%) in CCSD(T). So ωB97M-V missed our pass mark (0.5 eV and 15%). On the 26 reactions by which the slabs' methods were checked, the mean absolute error was 0.72 eV (21% of the mean size) in ωB97M-V, 0.85 (25%) in ωB97M(2) and 0.32 (9.4%) in CCSD(T). On the 3 that burn ligands, the mean absolute error was 1.68 eV (2.7% of the mean size) in ωB97M-V, 1.68 (2.7%) in ωB97M(2) and 0.32 (2.1%) in CCSD(T) (on the 1 that gave a value). No scored case had Rh or Ir.", "enthalpy_at_25_°C_eV": {"CCSD(T)": 2.71, "ωB97M-V": 2.55, "ωB97M(2)": 3.15}}}, "doses": [{"dose": "RuH2(PF3)4", "sum": "RuH2(PF3)4(g) + Al* → RuAl(s) + 4 PF3(g) + H2(g)", "steps": [{"step": "RuH2(PF3)4(g) → RuH2(PF3)4*", "rev-vdW-DF2": [-1.18, 0.0, 3.6, 3.5, 3.5], "r²SCAN+rVV10": [-1.47, 0.0, 3.6, 3.5, 3.5], "optB88-vdW": [-1.32, 0.0, 3.6, 3.5, 3.5], "RPBE": [0.35, 0.35, -5.4, -4.7, -4.2]}, {"step": "RuH2(PF3)4* → RuH(PF3)4* + H*", "note": "In DFT further bonds parted beyond its top.", "rev-vdW-DF2": [-2.06, 0.0, 13.0, 13.1, 13.1], "r²SCAN+rVV10": [-2.56, 0.0, 13.0, 13.1, 13.1], "optB88-vdW": [-1.88, 0.0, 12.9, 12.9, 12.9], "RPBE": [-1.22, 0.15, 11.2, 11.5, 11.7], "bonds_at_the_saddle": "Ru–H 1.89 Å", "log10_prefactor": 13.1}, {"step": "RuH(PF3)4* → Ru(PF3)4* + H*", "rev-vdW-DF2": [-0.45, 0.23, 10.6, 11.0, 11.3], "r²SCAN+rVV10": [-0.46, 0.24, 10.5, 10.9, 11.3], "optB88-vdW": [-0.43, 0.22, 10.6, 11.0, 11.3], "RPBE": [-0.47, 0.23, 10.5, 11.0, 11.3], "bonds_at_the_saddle": "Ru–H 2.43 Å", "log10_prefactor": 13.0}, {"step": "Ru(PF3)4* → Ru(PF3)3* + PF3*", "rev-vdW-DF2": [-0.76, 0.46, 8.0, 8.9, 9.5], "r²SCAN+rVV10": [-0.7, 0.55, 7.0, 8.1, 8.8], "optB88-vdW": [-0.78, 0.42, 8.4, 9.2, 9.7], "RPBE": [-1.2, 0.32, 9.4, 10.0, 10.5], "bonds_at_the_saddle": "Ru–P 2.91 Å", "log10_prefactor": 12.9}, {"step": "Ru(PF3)3* → Ru(PF3)2* + PF3*", "rev-vdW-DF2": [-0.62, 0.17, 11.0, 11.3, 11.6], "r²SCAN+rVV10": [-0.62, 0.26, 10.1, 10.6, 10.9], "optB88-vdW": [-0.58, 0.14, 11.3, 11.6, 11.8], "RPBE": [-0.74, 0.06, 12.2, 12.3, 12.4], "bonds_at_the_saddle": "Ru–P 3.66 Å", "log10_prefactor": 12.8}, {"step": "Ru(PF3)2* → Ru(PF3)* + PF3*", "rev-vdW-DF2": [-0.19, 0.44, 7.7, 8.5, 9.1], "r²SCAN+rVV10": [-0.05, 0.48, 7.3, 8.2, 8.8], "optB88-vdW": [-0.18, 0.42, 7.9, 8.7, 9.2], "RPBE": [-0.23, 0.41, 8.0, 8.7, 9.3], "bonds_at_the_saddle": "Ru–P 2.98 Å", "log10_prefactor": 12.4}, {"step": "Ru(PF3)* → Ru* + PF3*", "rev-vdW-DF2": [-0.58, 9.1, 9.6, 10.0], "r²SCAN+rVV10": [-0.65, 0.16, 10.5, 10.8, 11.0], "optB88-vdW": [-0.55, 9.1, 9.6, 10.0], "RPBE": [-0.46, 0.35, 8.5, 9.1, 9.6], "bonds_at_the_saddle": "Ru–P 3.11 Å", "log10_prefactor": 12.2}, {"step": "PF3* → PF3(g)", "times": "4", "rev-vdW-DF2": [2.05, 2.05, -4.4, -0.8, 1.7], "r²SCAN+rVV10": [2.42, 2.42, -8.3, -4.0, -1.0], "optB88-vdW": [2.02, 2.02, -4.1, -0.5, 1.9], "RPBE": [1.5, 1.5, 1.5, 4.1, 5.8], "log10_prefactor": 17.3}, {"step": "2 H* → H2*", "rev-vdW-DF2": [0.52, 0.54, 7.8, 8.9, 9.7], "r²SCAN+rVV10": [0.66, 0.67, 6.3, 7.7, 8.7], "optB88-vdW": [0.5, 0.53, 8.0, 9.1, 9.9], "RPBE": [0.49, 0.51, 8.1, 9.2, 10.0], "bonds_at_the_saddle": "H–H 1.18 Å", "log10_prefactor": 13.7}, {"step": "H2* → H2(g)", "rev-vdW-DF2": [0.78, 0.78, 6.4, 7.8, 8.7], "r²SCAN+rVV10": [0.94, 0.94, 4.7, 6.4, 7.5], "optB88-vdW": [0.69, 0.69, 7.4, 8.6, 9.4], "RPBE": [0.56, 0.56, 8.7, 9.7, 10.4], "log10_prefactor": 14.7}, {"step": "Ru* → Ru(s)", "reaction_energy_eV": {"rev-vdW-DF2": -1.53, "r²SCAN+rVV10": -1.58, "optB88-vdW": -1.46, "RPBE": -1.42}}, {"step": "Ru(s) + Al* → RuAl(s)", "reaction_energy_eV": {"rev-vdW-DF2": -0.38, "r²SCAN+rVV10": -0.54, "optB88-vdW": -0.37, "RPBE": -0.63}}]}, {"dose": "Al(CH3)2Cl", "sum": "3/2 Al(CH3)2Cl(g) → 1/2 AlCl3(g) + Al* + 9/2 H2(g) + 3/2 C2*", "steps": [{"step": "Al(CH3)2Cl(g) → Al(CH3)2Cl*", "times": "3/2", "rev-vdW-DF2": [-1.94, 0.0, 4.7, 4.9, 4.8], "r²SCAN+rVV10": [-2.24, 0.0, 4.0, 4.8, 4.8], "optB88-vdW": [-1.89, 0.0, 4.5, 4.9, 4.8], "RPBE": [-0.85, 0.0, 4.9, 4.9, 4.8]}, {"step": "Al(CH3)2Cl* → Al(CH3)2* + Cl*", "times": "3/2", "note": "Its lowest proposed path had no saddle. Any further barrier is the height of a pose on that path over the lowest one.", "rev-vdW-DF2": [-0.09, 0.0, 13.0, 12.9, 12.8], "r²SCAN+rVV10": [-0.1, 0.0, 13.0, 13.1, 13.1], "optB88-vdW": [-0.02, 0.01, 12.5, 12.4, 12.4], "RPBE": [-0.02, 0.15, 11.0, 11.2, 11.4], "log10_prefactor": 12.9}, {"step": "Al(CH3)2* → Al(CH3)* + CH3*", "times": "3/2", "note": "Its lowest proposed path had no saddle. Any further barrier is the height of a pose on that path over the lowest one.", "rev-vdW-DF2": [-0.22, 0.0, 12.2, 12.2, 12.2], "r²SCAN+rVV10": [-0.26, 0.0, 12.2, 12.2, 12.2], "optB88-vdW": [-0.15, 0.0, 12.2, 12.2, 12.2], "RPBE": [-0.13, 0.0, 12.2, 12.2, 12.2], "log10_prefactor": 12.2}, {"step": "Al(CH3)* → Al* + CH3*", "rev-vdW-DF2": [0.32, 0.88, 2.7, 4.2, 5.3], "r²SCAN+rVV10": [0.33, 0.97, 1.7, 3.4, 4.7], "optB88-vdW": [0.43, 0.94, 2.0, 3.7, 4.9], "RPBE": [0.76, 1.21, -0.9, 1.3, 2.9], "bonds_at_the_saddle": "Al–C 2.45 Å", "log10_prefactor": 12.0}, {"step": "Al(CH3)* + Cl* → Al(CH3)Cl*", "times": "1/2", "rev-vdW-DF2": [0.1, 0.18, 10.5, 10.9, 11.1], "r²SCAN+rVV10": [0.11, 0.2, 10.2, 10.6, 10.9], "optB88-vdW": [0.05, 0.14, 10.9, 11.2, 11.4], "RPBE": [-0.01, 0.11, 11.3, 11.5, 11.6], "bonds_at_the_saddle": "Al–Cl 2.59 Å", "log10_prefactor": 12.4}, {"step": "Al(CH3)Cl* → AlCl* + CH3*", "times": "1/2", "rev-vdW-DF2": [-0.1, 0.16, 10.1, 10.4, 10.6], "r²SCAN+rVV10": [-0.15, 0.13, 10.4, 10.6, 10.8], "optB88-vdW": [0.0, 0.19, 9.7, 10.1, 10.3], "RPBE": [0.04, 0.21, 9.6, 9.9, 10.2], "bonds_at_the_saddle": "Al–C 2.29 Å", "log10_prefactor": 11.8}, {"step": "AlCl* + Cl* → AlCl2*", "times": "1/2", "rev-vdW-DF2": [0.18, 9.5, 10.1, 10.5], "r²SCAN+rVV10": [0.18, 0.31, 9.4, 9.9, 10.3], "optB88-vdW": [0.12, 0.26, 9.9, 10.4, 10.7], "RPBE": [0.07, 0.24, 10.1, 10.6, 10.9], "bonds_at_the_saddle": "Al–Cl 2.61 Å", "log10_prefactor": 12.6}, {"step": "AlCl2* + Cl* → AlCl3*, with no saddle by assumption", "times": "1/2", "note": "Many starts of AlCl3* fell apart as they relaxed on the learned potential PET-MAD, so the simulation lets it split and rejoin with no saddle, beside any path that has one. DFT didn't test that.", "reaction_energy_eV": {"rev-vdW-DF2": 0.0, "r²SCAN+rVV10": -0.04, "optB88-vdW": -0.06, "RPBE": -0.02}}, {"step": "AlCl3* → AlCl3(g)", "times": "1/2", "rev-vdW-DF2": [2.3, 2.3, -7.3, -3.2, -0.4], "r²SCAN+rVV10": [2.6, 2.6, -10.5, -5.9, -2.7], "optB88-vdW": [2.28, 2.28, -7.1, -3.1, -0.3], "RPBE": [1.22, 1.22, 4.2, 6.3, 7.7], "log10_prefactor": 17.0}, {"step": "CH3* → CH2* + H*", "times": "3", "rev-vdW-DF2": [-0.27, 0.3, 10.8, 11.2, 11.5], "r²SCAN+rVV10": [-0.37, 0.31, 10.6, 11.1, 11.4], "optB88-vdW": [-0.24, 0.33, 10.4, 10.9, 11.2], "RPBE": [-0.24, 0.32, 10.6, 11.1, 11.4], "bonds_at_the_saddle": "C–H 1.59 Å", "log10_prefactor": 13.8}, {"step": "CH2* → CH* + H*", "times": "3", "rev-vdW-DF2": [-0.67, 0.2, 11.9, 12.1, 12.3], "r²SCAN+rVV10": [-0.82, 0.18, 12.1, 12.3, 12.4], "optB88-vdW": [-0.6, 0.26, 11.2, 11.5, 11.8], "RPBE": [-0.61, 0.24, 11.5, 11.7, 12.0], "bonds_at_the_saddle": "C–H 1.40 Å", "log10_prefactor": 13.9}, {"step": "CH* → C* + H*", "times": "3", "rev-vdW-DF2": [-0.02, 0.95, 4.3, 5.9, 7.0], "r²SCAN+rVV10": [-0.11, 0.96, 4.2, 5.8, 6.9], "optB88-vdW": [0.02, 1.0, 3.8, 5.5, 6.6], "RPBE": [0.03, 1.01, 3.7, 5.4, 6.6], "bonds_at_the_saddle": "C–H 1.61 Å", "log10_prefactor": 14.3}, {"step": "2 C* → C2*", "times": "3/2", "rev-vdW-DF2": [0.73, 1.85, -7.6, -4.2, -1.8], "r²SCAN+rVV10": [0.88, 2.01, -9.4, -5.6, -3.0], "optB88-vdW": [0.63, 1.83, -7.5, -4.1, -1.7], "RPBE": [0.8, 2.12, -10.5, -6.5, -3.8], "bonds_at_the_saddle": "C–C 1.94 Å", "log10_prefactor": 12.0}, {"step": "2 H* → H2*", "times": "9/2", "values": "as above"}, {"step": "H2* → H2(g)", "times": "9/2", "values": "as above"}]}, {"dose": "H2", "sum": "3 H2(g) + 3/2 C2* → 3/2 C2H4(g)", "steps": [{"step": "H2(g) → H2*", "times": "3", "rev-vdW-DF2": [-0.78, 0.0, 5.8, 5.7, 5.7], "r²SCAN+rVV10": [-0.94, 0.0, 5.8, 5.7, 5.7], "optB88-vdW": [-0.69, 0.0, 5.8, 5.7, 5.7], "RPBE": [-0.56, 0.0, 5.8, 5.7, 5.7]}, {"step": "H2* → 2 H*", "times": "3", "rev-vdW-DF2": [-0.52, 0.02, 13.0, 13.1, 13.1], "r²SCAN+rVV10": [-0.66, 0.01, 13.0, 13.1, 13.1], "optB88-vdW": [-0.5, 0.03, 13.0, 13.1, 13.1], "RPBE": [-0.49, 0.02, 13.0, 13.1, 13.1], "bonds_at_the_saddle": "H–H 1.18 Å", "log10_prefactor": 13.2}, {"step": "C2* + H* → CHC*", "times": "3/2", "rev-vdW-DF2": [-0.3, 0.9, 4.0, 5.7, 6.9], "r²SCAN+rVV10": [-0.21, 0.99, 3.1, 4.9, 6.2], "optB88-vdW": [-0.31, 0.93, 3.7, 5.5, 6.7], "RPBE": [-0.38, 0.82, 4.9, 6.4, 7.5], "bonds_at_the_saddle": "C–H 1.50 Å", "log10_prefactor": 13.6}, {"step": "CHC* + H* → CH2C*", "times": "3/2", "rev-vdW-DF2": [0.1, 0.86, 5.0, 6.6, 7.7], "r²SCAN+rVV10": [0.23, 0.99, 3.6, 5.5, 6.8], "optB88-vdW": [0.06, 0.86, 5.0, 6.6, 7.8], "RPBE": [-0.09, 0.69, 6.8, 8.1, 9.0], "bonds_at_the_saddle": "C–H 1.54 Å", "log10_prefactor": 14.2}, {"step": "CH2C* + H* → CH2CH*", "times": "3/2", "rev-vdW-DF2": [0.37, 0.75, 5.0, 6.4, 7.4], "r²SCAN+rVV10": [0.51, 0.86, 3.8, 5.5, 6.6], "optB88-vdW": [0.31, 0.75, 5.0, 6.4, 7.4], "RPBE": [0.34, 0.74, 5.1, 6.5, 7.5], "bonds_at_the_saddle": "C–H 1.38 Å", "log10_prefactor": 13.0}, {"step": "CH2CH* + H* → C2H4*", "times": "3/2", "rev-vdW-DF2": [0.19, 0.45, 8.2, 9.1, 9.7], "r²SCAN+rVV10": [0.55, 7.1, 8.2, 8.9], "optB88-vdW": [0.14, 0.45, 8.2, 9.1, 9.7], "RPBE": [0.13, 0.44, 8.3, 9.2, 9.8], "bonds_at_the_saddle": "C–H 1.58 Å", "log10_prefactor": 13.0}, {"step": "C2H4* → C2H4(g)", "times": "3/2", "rev-vdW-DF2": [1.37, 1.37, 2.3, 4.8, 6.5], "r²SCAN+rVV10": [1.56, 1.56, 0.3, 3.1, 5.1], "optB88-vdW": [1.26, 1.26, 3.5, 5.8, 7.3], "RPBE": [0.63, 0.63, 10.2, 11.3, 12.0], "log10_prefactor": 16.8}]}]}, "competing_reactions": {"fastest_steps_of_each_reactant_and_ligand": {"RuH2(PF3)4*": [{"step": "RuH2(PF3)4* → RuH(PF3)4* + H*", "values": "as above"}, {"step": "RuH2(PF3)4* → RuH2(PF3)3* + PF3*", "note": "Its top isn't a converged saddle, but is held where a learned potential's was.", "rev-vdW-DF2": [-2.78, 9.4, 10.0, 10.3], "r²SCAN+rVV10": [-3.04, 0.28, 9.5, 10.0, 10.4], "optB88-vdW": [-2.63, 0.31, 9.2, 9.8, 10.2], "RPBE": [-2.5, 0.53, 6.8, 7.8, 8.5], "log10_prefactor": 12.5}, {"step": "RuH2(PF3)4* → RuH2(PF3)4(g)", "rev-vdW-DF2": [1.18, 1.18, 5.7, 7.9, 9.4], "r²SCAN+rVV10": [1.47, 1.47, 2.7, 5.4, 7.2], "optB88-vdW": [1.32, 1.32, 4.3, 6.7, 8.3], "RPBE": [-0.35, 0.0, 13.0, 13.1, 13.1], "log10_prefactor": 18.3}], "Al(CH3)2Cl*": [{"step": "Al(CH3)2Cl* → Al(CH3)2* + Cl*", "values": "as above"}, {"step": "Al(CH3)2Cl* → Al(CH3)Cl* + CH3*", "rev-vdW-DF2": [-0.22, 0.09, 11.9, 12.0, 12.1], "r²SCAN+rVV10": [-0.26, 0.11, 11.6, 11.8, 11.9], "optB88-vdW": [-0.12, 0.11, 11.6, 11.8, 11.9], "RPBE": [-0.16, 0.12, 11.5, 11.7, 11.8], "bonds_at_the_saddle": "Al–C 2.32 Å", "log10_prefactor": 12.8}, {"step": "Al(CH3)2Cl* → Al(CH3)2Cl(g)", "rev-vdW-DF2": [1.94, 1.94, -2.1, 1.4, 3.7], "r²SCAN+rVV10": [2.24, 2.24, -5.3, -1.3, 1.5], "optB88-vdW": [1.89, 1.89, -1.6, 1.8, 4.1], "RPBE": [0.85, 0.85, 9.5, 10.9, 11.9], "log10_prefactor": 18.4}], "H2*": [{"step": "H2* → 2 H*", "values": "as above"}, {"step": "H2* → H2(g)", "values": "as above"}], "PF3*": [{"step": "PF3* → PF2* + F*", "rev-vdW-DF2": [-0.51, 0.63, 6.7, 7.8, 8.6], "r²SCAN+rVV10": [-0.46, 0.7, 5.9, 7.2, 8.1], "optB88-vdW": [-0.5, 0.59, 7.1, 8.2, 8.9], "RPBE": [-0.27, 0.76, 5.2, 6.6, 7.6], "bonds_at_the_saddle": "P–F 2.36 Å", "log10_prefactor": 13.3}, {"step": "PF3* → PF3(g)", "values": "as above"}], "CH3*": [{"step": "CH3* → CH2* + H*", "values": "as above"}, {"step": "CH3* → CH3(g)", "rev-vdW-DF2": [2.2, 2.2, -6.2, -2.2, 0.5], "r²SCAN+rVV10": [2.17, 2.17, -5.8, -1.9, 0.8], "optB88-vdW": [2.08, 2.08, -4.8, -1.1, 1.5], "RPBE": [1.58, 1.58, 0.4, 3.2, 5.2], "log10_prefactor": 17.1}]}, "the_precursor_alone": {"about": "One dose and purge of the precursor on the clean face at 400 °C, in rev-vdW-DF2's simulation.", "gases_given_off_less_taken_up_per_nm2": {"RuH2(PF3)4(g)": -1.5, "H2(g)": 1.5, "PF3(g)": 1.4, "AlF3(g)": 0.56, "AlF(g)": 0.5}, "left_on_each_nm2": {"P*": 4.4, "AlF*": 3.4, "AlF3*": 1.6, "AlF2*": 1.4}, "one_of_its_routes": "RuH2(PF3)4(g) → Ru(s) + 4 PF3(g) + H2(g)", "steps": [{"step": "RuH2(PF3)4(g) → RuH2(PF3)4*", "values": "as above"}, {"step": "RuH2(PF3)4* → RuH(PF3)4* + H*", "values": "as above"}, {"step": "RuH(PF3)4* → Ru(PF3)4* + H*", "values": "as above"}, {"step": "Ru(PF3)4* → Ru(PF3)3* + PF3*", "values": "as above"}, {"step": "Ru(PF3)3* → Ru(PF3)2* + PF3*", "values": "as above"}, {"step": "Ru(PF3)2* → Ru(PF3)* + PF3*", "values": "as above"}, {"step": "Ru(PF3)* → Ru* + PF3*", "values": "as above"}, {"step": "PF3* → PF3(g)", "times": "4", "values": "as above"}, {"step": "2 H* → H2*, with no saddle by assumption", "note": "Many starts of H2* fell apart as they relaxed on the learned potential PET-MAD, so the simulation lets it split and rejoin with no saddle, beside any path that has one. DFT didn't test that.", "reaction_energy_eV": {"rev-vdW-DF2": 0.52, "r²SCAN+rVV10": 0.66, "optB88-vdW": 0.5, "RPBE": 0.49}}, {"step": "H2* → H2(g)", "values": "as above"}, {"step": "Ru* → Ru(s)", "values": "as above"}]}, "by_thermodynamics": {"about": "Each reactant's most favourable overall reaction by itself or with the film, whatever its rate, among the calculated solids and this network's gases, by rev-vdW-DF2's free energy at 300 °C.", "RuH2(PF3)4": {"reaction": "4 RuAl(s) + RuH2(PF3)4(g) → 4 AlF3(s) + Ru2P(s) + 3 RuP(s) + H2(g)", "electronic energy, and free energy at 200, 300 and 400 °C with each gas at 1 bar, in eV": {"rev-vdW-DF2": [-18.77, -17.83, -17.64, -17.43], "r²SCAN+rVV10": [-20.15, -19.21, -19.02, -18.82], "optB88-vdW": [-19.85, -18.91, -18.72, -18.51], "RPBE": [-14.56, -13.62, -13.42, -13.22]}, "agreement": "The functionals agree on the sign at 300 °C, where they differ by up to 5.60 eV, or 33% of its mean size."}, "Al(CH3)2Cl": {"reaction": "4/3 RuAl(s) + Al(CH3)2Cl(g) → 2/3 Ru2Al3(s) + 1/3 AlCl3(s) + 1/2 C(s) + 3/2 CH4(g)", "electronic energy, and free energy at 200, 300 and 400 °C with each gas at 1 bar, in eV": {"rev-vdW-DF2": [-1.63, -1.45, -1.41, -1.38], "r²SCAN+rVV10": [-1.81, -1.62, -1.59, -1.55], "optB88-vdW": [-1.58, -1.39, -1.36, -1.32], "RPBE": [-1.16, -0.98, -0.95, -0.91]}, "agreement": "The functionals agree on the sign at 300 °C, where they differ by up to 0.64 eV, or 48% of its mean size."}, "H2": "none"}, "decomposition_in_the_gas": {"method": "Single points in Gaussian bases in our DFT code, on PBE0-D3(BJ) structures, for the single steps that a search with the learned potential OrbMol-v2 found likeliest. Saddles have transition-state theory's rates, and bonds that break without one a ceiling, from rejoining at every collision. The rates are for 10 Pa of the vapour in 100 Pa of N2, and are forward ones alone, so less is lost where the products rejoin. Surfaces, chains and routes of several steps aren't counted, and can be far faster. Against 5 measured rates of silanes' and aluminium alkyls' eliminations at high pressure, the rates were off by a mean factor of 18.1 in ωB97M-V, 19.8 in PBE0-D3(BJ) and 86.0 in r²SCAN-D4. As free-energy barriers, in ωB97M-V, 8 differences between them of over 0.2 eV (0.68 on average) were 29% off, and 100% had the right sign. So ωB97M-V missed our pass mark (tenfold, with differences under 50% off and 85% right in sign). No transition metal's rate was checked, nor the slowing at low pressure. These rates aren't in the simulation.", "RuH2(PF3)4": {"fastest_at_400_°C": "RuH2(PF3)4 → RuH2(PF3)3 + PF3", "log10 of a ceiling on the calculated channels' forward rate per second at 200, 300 and 400 °C": {"ωB97M-V": [-0.7, 2.8, 5.2], "PBE0-D3(BJ)": [-0.5, 2.6, 4.9], "r²SCAN-D4": [-0.1, 2.9, 5.0], "ωB97M(2)": [-1.4, 1.9, 4.3], "CCSD(T)": [-1.1, 2.2, 4.7]}}, "Al(CH3)2Cl": {"fastest_at_400_°C": "Al(CH3)2Cl → Al(CH3)Cl + CH3", "doubts": ["Some of these results are doubtful; see the notes after them."], "log10 of a ceiling on the calculated channels' forward rate per second at 200, 300 and 400 °C": {"ωB97M-V": [-21.8, -14.8, -9.9], "PBE0-D3(BJ)": [-19.4, -12.7, -8.2], "r²SCAN-D4": [-18.0, -11.5, -7.2], "ωB97M(2)": [-21.3, -14.4, -9.6], "CCSD(T)": [-20.6, -13.8, -9.1]}, "notes_on_the_results": {"doubts": ["The splitting of Al2(CH3)4Cl2 isn't counted as decomposition. In ωB97M-V, 0.942% of the formula units in 10 Pa are single Al(CH3)2Cl at 100 °C, and 100% at 400 °C. The total lacks their reactions with each other, and the oligomers' own channels."]}}, "H2": {"fastest_at_400_°C": "H2 → 2 H", "log10 of a ceiling on the calculated channels' forward rate per second at 200, 300 and 400 °C": {"ωB97M-V": [-39.8, -31.6, -25.8], "PBE0-D3(BJ)": [-38.0, -30.1, -24.5], "r²SCAN-D4": [-39.4, -31.3, -25.6], "ωB97M(2)": [-39.8, -31.6, -25.8], "CCSD(T)": [-40.2, -31.9, -26.1]}}}}, "simulated_growth": {"about": "Simulated every 25 °C. Growth is the metal's atoms a nm² in the last cycle, and counts from 0.15. It's unlimited, as in chemical vapour deposition, if it's over 30 or if a dose of the precursor by itself still deposits over a quarter as much after 200 to 1,900 s of it, on the shared steps, which lack any traps or routes that this cycle's add. That deposit may then still be changing, by tenfold or more. What one reactant deposits otherwise is named at about that share, and etching is a net loss of the metal. Such rates assume an endless supply of gas. Self-limited growth needn't be saturated, since the cycle may clear the residues that stop a reactant by itself. A window is where growth is self-limited, the metal's share of the deposit is within 9 at.% of the film's, the precursor doesn't go on depositing with its residues, and no foreign solid is named. One is named only if it's favoured at the end of every dose (in unlimited growth, of the precursor's), among the elements and the incomplete set of compounds, nearly all binary, that were calculated. The face also has to hold over one atom a nm² of each of its foreign elements, even if only in whole ligands, so a solid may be favoured within a window too. Of several, the one that gains most for each of its atoms is named, though another may be more stable. All four functionals put every checked deposition from a halide, a carbonyl or RuO4 too far uphill, by about half of its enthalpy's mean size, so a lack of growth, or etching, may be false even where they agree.", "doubt": "Any metal from the precursor by itself grows at this compound face's rates, though it would soon cover the face, so such growth may be false. Growth counts as self-limited at 525 to 650 °C in rev-vdW-DF2; 575 to 600 °C in r²SCAN+rVV10; 650 °C in optB88-vdW, though it's unlimited at a lower temperature. Only thresholds tell the two apart, so it may still rise in step with the dose.", "rev-vdW-DF2": {"outcomes": {"50 to 100 °C": "no growth of RuAl, with solid AlF3 favoured", "125 to 275 °C": "no growth of RuAl; the precursor by itself deposits more if its residues can form Ru2P", "300 to 450 °C": "no growth of RuAl, with solid AlP favoured; the precursor by itself deposits more if its residues can form Ru2P", "475 to 500 °C": "unlimited growth, off the film's composition, with solid AlP favoured; the precursor by itself deposits more if its residues can form Ru2P", "525 to 650 °C": "self-limited growth, off the film's composition, with solid AlP favoured; the precursor by itself deposits more if its residues can form Ru2P"}, "°C": [100, 150, 200, 250, 300, 350, 400], "Ru in a cycle": [0.0076, 0.017, 0.044, 0.078, 0.09, 0.099, 0.11], "Al in a cycle": [0, 0.042, 0.087, 0.16, 0.18, 0.2, 0.23], "Ru from the precursor alone": [0, 0.13, 0.34, 0.35, 0.38, 0.41, 0.41], "the same if its residues can form solids": [0.11, 0.33, 0.41, 0.51, 0.58, 0.6, 0.62], "still_changing_in_the_last_cycle": "125 to 625 °C", "earlier_cycles_that_did_grow_where_the_last_doesn't,_if_ten_or_more": {"175 °C": 15, "200 °C": 25, "225 °C": 41, "250 °C": 50, "275 °C": 55, "300 °C": 58, "325 °C": 60, "350 °C": 65, "375 °C": 69, "400 °C": 74}, "at_400_°C_where_the_cycles_give_no_growth": {"left_on_each_nm2": {"Al*": 12, "P*": 8.2, "AlCl*": 7.9}, "most_limiting_step": "RuH2(PF3)4* → RuH(PF3)4* + H*, in the dose and purge of RuH2(PF3)4. Its barrier on the bare face is 0.00 eV. Made ten times faster both ways, it raises the growth a few cycles later from 0.1 to 0.42, the most of 32 tried that pile up no residue. Over the last 20 of 200 more cycles the mean growth is 0.15 with that haste, and 0.064 without."}}, "r²SCAN+rVV10": {"outcomes": {"50 to 150 °C": "no growth of RuAl, with solid AlF3 favoured", "175 °C": "no growth of RuAl, with solid AlF3 favoured; the precursor by itself deposits more if its residues can form Ru2P", "200 to 225 °C": "no growth of RuAl; the precursor by itself deposits more if its residues can form Ru2P", "250 to 450 °C": "no growth of RuAl, with solid AlP favoured; the precursor by itself deposits more if its residues can form Ru2P", "475 to 550 °C": "unlimited growth, off the film's composition, with solid AlP favoured; the precursor by itself deposits more if its residues can form Ru2P", "575 to 600 °C": "self-limited growth, off the film's composition, with solid AlP favoured; the precursor by itself deposits more if its residues can form Ru2P", "625 to 650 °C": "growth, off the film's composition, with solid AlP favoured; the co-reactant by itself, from the clean face, goes on depositing its own metal; the precursor by itself deposits more if its residues can form Ru2P"}, "°C": [100, 150, 200, 250, 300, 350, 400], "Ru in a cycle": [0, 0, 0.0068, 0.0072, 0.017, 0.037, 0.066], "Al in a cycle": [0, 0, 0.011, 0.015, 0.035, 0.074, 0.14], "Ru from the precursor alone": [0, 0, 0.057, 0.34, 0.41, 0.45, 0.49], "the same if its residues can form solids": [0.0067, 0.079, 0.36, 0.44, 0.59, 0.84, 1.1], "still_changing_in_the_last_cycle": "200 to 400 °C", "where_the_film_loses_almost_only_Al,_which_can't_last": "75 °C", "earlier_cycles_that_did_grow_where_the_last_doesn't,_if_ten_or_more": {"300 °C": 11, "325 °C": 15, "350 °C": 18, "375 °C": 20, "400 °C": 23}, "at_400_°C_where_the_cycles_give_no_growth": {"left_on_each_nm2": {"Al*": 13, "P*": 9.0, "AlCl*": 6.5, "AlF*": 3.1}, "most_limiting_step": "RuH2(PF3)4* → RuH(PF3)4* + H*, in the dose and purge of RuH2(PF3)4. Its barrier on the bare face is 0.00 eV. Made ten times faster both ways, it raises the growth a few cycles later from 0.066 to 0.19, the most of 37 tried that pile up no residue. Over the last 20 of 200 more cycles the mean growth is 0.11 with that haste, and 0.063 without."}}, "optB88-vdW": {"outcomes": {"50 to 75 °C": "no growth of RuAl, with solid AlF3 favoured", "100 °C": "no growth of RuAl, with solid AlF3 favoured; the precursor by itself deposits more if its residues can form RuP", "125 °C": "no growth of RuAl, with solid RuP favoured; the precursor by itself deposits more if its residues can form RuP", "150 to 425 °C": "no growth of RuAl, with solid AlP favoured; the precursor by itself deposits more if its residues can form RuP", "450 to 625 °C": "unlimited growth, off the film's composition, with solid AlP favoured; the precursor by itself deposits more if its residues can form RuP", "650 °C": "self-limited growth, off the film's composition, with solid AlP favoured; the precursor by itself deposits more if its residues can form RuP"}, "°C": [100, 150, 200, 250, 300, 350, 400], "Ru in a cycle": [0, 0.012, 0.027, 0.035, 0.041, 0.051, 0.086], "Al in a cycle": [0, 0.021, 0.054, 0.07, 0.083, 0.1, 0.17], "Ru from the precursor alone": [0.01, 0.25, 0.38, 0.37, 0.37, 0.37, 0.38], "the same if its residues can form solids": [0.2, 0.37, 0.47, 0.59, 0.64, 0.63, 0.63], "still_changing_in_the_last_cycle": "125 to 350 and 525 °C", "earlier_cycles_that_did_grow_where_the_last_doesn't,_if_ten_or_more": {"200 °C": 12, "225 °C": 14, "250 °C": 15, "275 °C": 18, "300 °C": 22, "325 °C": 25, "350 °C": 30, "375 °C": 34, "400 °C": 39}, "at_400_°C_where_the_cycles_give_no_growth": {"left_on_each_nm2": {"Al*": 8.1, "P*": 8.0, "AlCl*": 7.8}, "most_limiting_step": "RuH2(PF3)4* → RuH(PF3)4* + H*, in the dose and purge of RuH2(PF3)4. Its barrier on the bare face is 0.00 eV. Made ten times faster both ways, it raises the growth a few cycles later from 0.086 to 0.29, the most of 36 tried that pile up no residue. Over the last 20 of 200 more cycles the mean growth is 0.19 with that haste, and 0.086 without."}}, "RPBE": {"outcomes": {"50 °C": "no growth of RuAl, with solid C favoured", "75 to 225 °C": "no growth of RuAl", "250 to 450 °C": "no growth of RuAl, with solid C favoured", "475 to 650 °C": "no growth of RuAl"}, "°C": [100, 150, 200, 250, 300, 350, 400], "Ru in a cycle": [0, 0, 0, 0, 0, 0, 0], "Al in a cycle": [0, 0.015, 0, 0, 0, 0, 0], "Ru from the precursor alone": [0, 0, 0, 0, 0, 0, 0], "still_changing_in_the_last_cycle": "50, 175 and 425 °C", "at_400_°C_where_the_cycles_give_no_growth": {"left_on_each_nm2": {"Al*": 10, "AlCl*": 7.6, "C*": 3.3}, "most_limiting_step": "RuH2(PF3)4* → RuH(PF3)4* + H*, in the dose and purge of RuH2(PF3)4. Its barrier on the bare face is 0.15 eV. Made ten times faster both ways, it raises the growth a few cycles later from 3.1e-05 to 0.00024, the most of 51 tried that pile up no residue. Over the last 20 of 200 more cycles the mean growth is 0.00024 with that haste, and 3.1e-05 without."}}, "rev-vdW-DF2, if every adsorbate crowds every other": {"50 to 100 °C": "no growth of RuAl, with solid AlF3 favoured", "125 °C": "no growth of RuAl, with solid C favoured", "150 °C": "no growth of RuAl", "175 to 325 °C": "no growth of RuAl, with solid AlP favoured", "350 to 375 °C": "no growth of RuAl, with solid AlP favoured; the precursor by itself deposits more if its residues can form Ru2P", "400 to 650 °C": "no growth of RuAl; the precursor by itself deposits more if its residues can form Ru2P"}, "rev-vdW-DF2, if a metal atom can join or leave the film with one halogen, as at a kink": {"50 to 100 °C": "no growth of RuAl, with solid AlF3 favoured", "125 to 275 °C": "no growth of RuAl; the precursor by itself deposits more if its residues can form Ru2P", "300 to 450 °C": "no growth of RuAl, with solid AlP favoured; the precursor by itself deposits more if its residues can form Ru2P", "475 to 500 °C": "unlimited growth, off the film's composition, with solid AlP favoured; the precursor by itself deposits more if its residues can form Ru2P", "525 to 650 °C": "self-limited growth, off the film's composition, with solid AlP favoured; the precursor by itself deposits more if its residues can form Ru2P"}}, "one_simulated_cycle": {"about": "Cycle 100 of rev-vdW-DF2's simulation at 400 °C, on each nm². Only the largest amounts are given.", "doses": [{"dose": "RuH2(PF3)4", "gases_given_off_less_taken_up": {"PF3(g)": 0.44, "H2(g)": 0.11, "RuH2(PF3)4(g)": -0.11}, "left_after_its_purge": {"Al*": 12, "P*": 8.2, "AlCl*": 7.9}, "change_in_solids": {"RuAl2(s)": 0.17}}, {"dose": "Al(CH3)2Cl", "gases_given_off_less_taken_up": {"H2(g)": 18, "Al(CH3)2Cl(g)": -8.4, "AlCl(g)": 8.0, "C2H2(g)": 7.2, "AlCl3(g)": 0.12, "AlF(g)": 0.0073}, "left_after_its_purge": {"Al*": 12, "P*": 8.2, "AlCl*": 7.9, "C2*": 1.2}, "change_in_solids": {"RuAl2(s)": -0.064}}, {"dose": "H2", "gases_given_off_less_taken_up": {"H2(g)": -2.4, "C2H4(g)": 1.2, "C2H2(g)": 0.02, "AlCl(g)": 0.018}, "left_after_its_purge": {"Al*": 12, "P*": 8.2, "AlCl*": 7.9}, "change_in_solids": {}}]}, "simulated_window_up_to_400_°C": {"rev-vdW-DF2": "none", "r²SCAN+rVV10": "none", "optB88-vdW": "none", "RPBE": "none", "agreement": "No functional has one.", "rev-vdW-DF2, if every adsorbate crowds every other": "none", "rev-vdW-DF2, if the steps whose tops weren't found have no barrier": "none", "rev-vdW-DF2, if a metal atom can join or leave the film with one halogen, as at a kink": "none"}}